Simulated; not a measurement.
{"formula": "Y2Rh5Al2Sn", "space_group": "P4/mbm", "property": "orbital make-up of the electronic states", "method": {"name": "r²SCAN, with Löwdin's projections of the states", "program": "our DFT code", "known_error": "In our tests on 61 crystals, our DFT code and VASP agreed within 0.05 eV on a centre and 1 point on a share nine times in ten, but another choice of orbitals often changes a share by 10 to 60% of itself, and typically moves a centre by 0.1 eV, or by 0.3 for an early metal's d and 0.7 for a metal's p."}, "notes": ["Our DFT code projects the states on free atoms' orbitals, made orthogonal by Löwdin's method, and our own script averages over energy, so counts and shares are approximate.", "A shell's centre is the mean energy of the middle 80% of its filled states, over all its element's atoms, and its marks are the means around their 10% and 90% points. Its count includes its share of the bonds, so a formally empty shell has one too.", "Energies are from the Fermi level, and states are counted down to −12 eV, or −17 for Y 4d, Al 3p, Sn 5s and Sn 5p. A shell may have gaps between its marks, so its centre is a mean and needn't be a level. Weight in a distant band can pull a mark far out, and the centre too.", "Densities of states are of both spins, and are converged to about 5%, except beside narrow peaks and in dips. Those at the Fermi level are averaged over about 0.1 eV, so beside a steep edge they take in its tail.", "The rest of the states lies in shells that aren't named, such as most elements' outer s, or in no orbital, as between the atoms. Most metals' empty p shells aren't projected on, so their neighbours' counts and shares take in part of that weight.", "The d shell of Y is wide enough to take in part of the neighbours' states, so its weight in the filled states and at the Fermi level can be too high.", "These states are calculated without spin–orbit coupling, which would split Sn 5p."], "values": {"filled_shells": {"Y 4d": {"electrons_per_atom": 2.0, "centre_eV": -2.81, "lower_mark_eV": -5.7, "upper_mark_eV": -0.8}, "Rh 4d": {"electrons_per_atom": 8.5, "centre_eV": -2.62, "lower_mark_eV": -4.4, "upper_mark_eV": -1.2}, "Al 3p": {"electrons_per_atom": 2.0, "centre_eV": -3.43, "lower_mark_eV": -5.7, "upper_mark_eV": -0.9}, "Sn 5s": {"electrons_per_atom": 1.3, "centre_eV": -8.2, "lower_mark_eV": -9.5, "upper_mark_eV": -4.4}, "Sn 5p": {"electrons_per_atom": 2.6, "centre_eV": -3.49, "lower_mark_eV": -5.7, "upper_mark_eV": -0.9}}, "states_at_the_fermi_level_per_eV_per_atom": 0.15, "mean_states_per_eV_per_atom_in_ranges_from_the_fermi_level": {"−1.5 to 0 eV": 0.62, "−0.3 to 0 eV": 0.21, "0 to 0.3 eV": 0.18, "0 to 1.5 eV": 0.46}, "shares_at_the_fermi_level_percent": {"Rh 4d": 54, "Y 4d": 13, "Al 3p": 11, "Sn 5p": 9, "Sn 5s": 3, "the rest": 10}, "states_at_the_fermi_level_per_eV_per_atom_of_its_element": {"Y 4d": 0.093, "Rh 4d": 0.16, "Al 3p": 0.082, "Sn 5s": 0.04, "Sn 5p": 0.14}}, "structure": {"cell": {"a": 9.859, "c": 3.497}, "sites": [["Y", "4g", 0.1758, 0.6758, 0], ["Rh", "2c", 0, 0.5, 0.5], ["Rh", "8j", 0.0684, 0.2094, 0.5], ["Al", "4g", 0.3785, 0.8785, 0], ["Sn", "2a", 0, 0, 0]], "relaxed_in": "r²SCAN", "starting_structure": "a calculated one from the Alexandria database"}, "ground_state": {"method": "r²SCAN", "program": "our DFT code", "energy_above_hull_meV_per_atom": 65, "magnetic_order": "none"}, "notes_on_the_results": {"notes": ["Within 1.5 eV of the Fermi level the density of states, per eV and atom and averaged over about 0.1 eV, is highest (1.23) at −1.30 eV. Within 1.5 eV of the Fermi level it is lowest (0.14) at +0.05 eV."]}, "run_times": {"this_property": ["Our DFT code, r²SCAN single point with density of states (20 atoms, 160 k-points, 931-point k-mesh for the density of states): 86 s on 16 vCPUs (Intel Xeon)."]}}